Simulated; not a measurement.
{"formula": "Ni2TiGa", "space_group": "Fm-3m", "property": "relaxed structure and ground state", "method": {"name": "PBE+D3", "program": "dft", "in_general": "The crystal is relaxed with density functional theory in a plane-wave PAW code, using PBE+D3, with spin. That is PBE, a GGA functional, with the D3(BJ) correction for dispersion forces. DFT starts from a learned potential's guess (PET-MAD or PET-OMat) where that lies near the starting structure, and from the starting structure too where the guess goes far. A few collinear magnetic orders are tried wherever a moment survives, and the relaxation keeps the starting symmetry unless such an order lowers it. All this is at 0 K, for perfectly ordered crystals, without zero-point energy, spin–orbit coupling or a Hubbard U."}, "structure": {"cell": {"a": 5.819}, "sites": [["Ni", "8c", 0.25, 0.25, 0.25], ["Ti", "4a", 0, 0, 0], ["Ga", "4b", 0.5, 0.5, 0.5]], "relaxed_in": "PBE+D3", "starting_structure": "a measured one from the Crystallography Open Database", "before_relaxation": {"space_group": "Fm-3m", "cell": {"a": 5.88}, "sites": [["Ni", "8c", 0.25, 0.25, 0.25], ["Ti", "4a", 0, 0, 0], ["Ga", "4b", 0.5, 0.5, 0.5]]}}, "values": {"volume_Å3_per_atom": 12.31, "density_g_per_cm3": 7.92, "formation_energy_eV_per_atom": -0.585, "band_gap_eV": 0.0, "magnetic_order": "none"}, "measured": ["Measured at an unlisted temperature: a = 5.880 Å (Dopovidi Akademii Nauk Ukrains'koi RSR, page 1329, 1962; COD 1522461). The relaxed volume is 3.1% smaller."], "notes_on_the_results": {"notes": ["Relaxed Ni₂TiGa: space group Fm-3m, 4 atoms in the primitive cell, 12.31 Å³ per atom, 7.92 g/cm³", "Neighbours: Ni has 4 Ti at 2.52 Å, 4 Ga at 2.52 Å and 6 Ni at 2.91 Å. Ti has 8 Ni at 2.52 Å and 6 Ga at 2.91 Å. Ga has 8 Ni at 2.52 Å and 6 Ti at 2.91 Å.", "Formation energy: −0.585 eV per atom, from ferromagnetic fcc Ni (space group Fm-3m), ω-Ti (space group P6/mmm; PBE+D3 puts this form 15 meV per atom lower than hcp Ti) and α-Ga (space group Cmce).", "Magnetism: no moments. No lower state came from starting with parallel or opposed spins.", "Band gap (PBE+D3): none, so it is a metal. The density of states at the Fermi level, averaged over about 0.1 eV, is 0.88 per eV per atom."]}, "run_times": {"this_calculation": ["PBE+D3 single point, 16 runs: from 3 s (4 atoms, 6×6×6 k-mesh, spin-polarised) to 11 s (8 atoms, 432 k-points, spin-polarised, light settings) on 4 vCPUs, summing to 90 s.", "PBE+D3 relaxation, 2 runs (4 atoms): 4 s (9×9×9 k-mesh, 5 steps) and 7 s (16×16×16 k-mesh, 2 steps) on 4 vCPUs (AMD EPYC).", "PBE+D3 single point with band energies (4 atoms, 1,024 k-points, bands at 145 k-points): 5 s on 4 vCPUs (AMD EPYC).", "s-dftd3, D3 dispersion energies at several volumes (4 atoms): 1 s on 4 vCPUs (Intel Xeon).", "Together these used 7.1 vCPU-minutes."]}}